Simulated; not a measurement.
{"formula": "C20H12FIO2S", "space_group": "P-1", "property": "orbital make-up of the electronic states", "method": {"name": "r²SCAN+rVV10, with Löwdin's projections of the states", "program": "our DFT code", "known_error": "In our tests on 61 crystals, our DFT code and VASP agreed within 0.05 eV on a centre and 1 point on a share nine times in ten, but another choice of orbitals often changes a share by 10 to 60% of itself, and typically moves a centre by 0.1 eV, or by 0.3 for an early metal's d and 0.7 for a metal's p."}, "notes": ["Our DFT code projects the states on free atoms' orbitals, made orthogonal by Löwdin's method, and our own script averages over energy, so counts and shares are approximate.", "A shell's centre is the mean energy of the middle 80% of its filled states, over all its element's atoms, and its marks are the means around their 10% and 90% points. Its count includes its share of the bonds, so a formally empty shell has one too.", "Energies are from the valence-band top, and states are counted down to −12 eV. A shell may have gaps between its marks, so its centre is a mean and needn't be a level. Weight in a distant band can pull a mark far out, and the centre too.", "The shares of the highest filled and the lowest empty state are means over any states that are degenerate with them. Those within 0.3 eV can differ, since a flatter band nearby can outweigh that state.", "The rest of the states lies in shells that aren't named, such as most elements' outer s, or in no orbital, as between the atoms.", "These states are calculated without spin–orbit coupling, which would split I 5p.", "The remaining notes are on the crystal's structure and ground state.", "In a crystal of molecules, the gap in r²SCAN+rVV10 was typically 35 to 45% narrower than by G₀W₀ in our tests."], "caution": "Some of these results are doubtful; see the notes after them.", "structure": {"cell": {"a": 8.127, "b": 9.778, "c": 11.619, "alpha": 102.29, "beta": 91.59, "gamma": 112.49}, "sites": [["C", "2i", -0.0006, 0.1727, 0.1943], ["C", "2i", 0.0037, 0.7833, 0.6838], ["C", "2i", 0.0192, 0.6508, 0.3147], ["C", "2i", 0.0799, 0.5793, 0.2194], ["C", "2i", 0.0803, 0.8081, 0.3424], ["C", "2i", 0.1415, 0.8414, 0.8844], ["C", "2i", 0.1478, 0.7538, 0.6404], ["C", "2i", 0.2017, 0.8966, 0.2793], ["C", "2i", 0.2007, 0.6647, 0.1521], ["C", "2i", 0.2224, 0.2264, 0.8844], ["C", "2i", 0.2579, 0.5872, 0.0507], ["C", "2i", 0.2564, 0.3776, 0.9328], ["C", "2i", 0.2615, 0.8242, 0.1846], ["C", "2i", 0.2828, 0.8086, 0.8397], ["C", "2i", 0.2887, 0.7665, 0.7184], ["C", "2i", 0.2907, 0.1938, 0.7785], ["C", "2i", 0.3568, 0.6319, 0.9608], ["C", "2i", 0.3576, 0.4971, 0.8827], ["C", "2i", 0.3893, 0.3118, 0.7263], ["C", "2i", 0.4279, 0.4643, 0.7766], ["H", "2i", 0.0329, 0.4564, 0.1967], ["H", "2i", 0.0764, 0.4146, 0.6342], ["H", "2i", 0.1054, 0.2266, 0.3777], ["H", "2i", 0.1125, 0.1508, 0.1609], ["H", "2i", 0.1407, 0.8759, 0.9795], ["H", "2i", 0.1513, 0.721, 0.5456], ["H", "2i", 0.1459, 0.1373, 0.9265], ["H", "2i", 0.2471, 1.0196, 0.3032], ["H", "2i", 0.2649, 0.0767, 0.7356], ["H", "2i", 0.3571, 0.8941, 0.1362], ["H", "2i", 0.4026, 0.7444, 0.6871], ["H", "2i", 0.508, 0.5539, 0.7362], ["O", "2i", 0.1966, 0.4318, 0.0336], ["O", "2i", 0.3868, 0.1769, 0.13], ["S", "2i", 0.4615, 0.819, 0.9409], ["I", "2i", 0.4756, 0.2523, 0.5613], ["F", "2i", 0.0196, 0.8774, 0.4334]], "relaxed_in": "r²SCAN+rVV10", "starting_structure": "a measured one from the Crystallography Open Database"}, "values": {"filled_shells": {"C 2p": {"electrons_per_atom": 2.8, "centre_eV": -5.11, "lower_mark_eV": -9.8, "upper_mark_eV": -1.3}, "H 1s": {"electrons_per_atom": 0.7, "centre_eV": -6.2, "lower_mark_eV": -10.2, "upper_mark_eV": -3.5}, "O 2p": {"electrons_per_atom": 4.4, "centre_eV": -4.37, "lower_mark_eV": -8.3, "upper_mark_eV": -1.2}, "S 3p": {"electrons_per_atom": 2.7, "centre_eV": -5.56, "lower_mark_eV": -9.1, "upper_mark_eV": -1.2}, "I 5p": {"electrons_per_atom": 5.0, "centre_eV": -1.73, "lower_mark_eV": -4.3, "upper_mark_eV": -0.6}, "F 2p": {"electrons_per_atom": 5.2, "centre_eV": -6.14, "lower_mark_eV": -9.3, "upper_mark_eV": -3.4}}, "shares_within_0.3_eV_of_the_valence_band_top_percent": {"C 2p": 83, "O 2p": 5, "I 5p": 4, "S 3p": 3, "F 2p": 3, "the rest": 3}, "shares_within_0.3_eV_of_the_conduction_band_bottom_percent": {"C 2p": 85, "O 2p": 5, "S 3p": 2, "F 2p": 1, "the rest": 6}, "shares_of_the_highest_filled_state_percent": {"C 2p": 83, "O 2p": 4, "S 3p": 4, "I 5p": 4, "F 2p": 2, "the rest": 3}, "shares_of_the_lowest_empty_state_percent": {"C 2p": 84, "O 2p": 4, "S 3p": 3, "F 2p": 2, "the rest": 6}}, "ground_state": {"method": "r²SCAN+rVV10", "program": "our DFT code", "energy_above_hull_meV_per_atom": 267, "magnetic_order": "none"}, "notes_on_the_results": {"notes": ["What a shell has below the lowest energy that is counted, as in the 2s bands of N, O and F, is left out, so its count can be short. That limit may run through a band here, so the marks and centres of H 1s may depend on it."]}, "run_times": {"this_property": ["Our DFT code, r²SCAN+rVV10 single point with density of states (74 atoms, 36 k-points, 280-point k-mesh for the density of states): 3.4 min on 16 vCPUs (AMD EPYC)."]}}